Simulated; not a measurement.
{"material": "amorphous Ta₅₂Ti₂₈Nb₂₀ oxide", "family": "optical oxide films and glasses", "design": {"base": "Ta", "second": "Nb", "second_percent": 20, "third": "Ti", "third_percent": 28, "fourth": null, "fourth_percent": 0}, "nominal_atomic_percent": {"Nb": 5.95, "O": 70.24, "Ta": 15.48, "Ti": 8.33}, "method": "One cell of this glass, which learned potentials quenched from the melt and DFT then relaxed. One cell's values scatter about the glass's. Springs kept the hot anions from pairing. So fast a quench leaves more disorder than a real glass has, and the composition may really crystallise or unmix. VASP then calculated the cells in r²SCAN+rVV10 at one k-point, without spin. A cell counts as relaxed if no force is over 0.15 eV/Å. A learned potential proposes how the ions follow a strain or a field, and directions in which it slides are pinned. That can leave one cell's modulus a fifth too high. The moduli are Voigt's averages, an upper bound. Neighbours are counted within 1.32 times the cation's usual distance to its three nearest anions, and their means are over the cations. The mean bond length averages each kind of bond's median. The formation energy is from the elements' crystals and molecules, whose runs had their own cutoff and k-meshes, with no correction. The electrons' responses are plain r²SCAN's. The spectrum is of independent electrons on a finer mesh, with the empty bands raised by HSE06's shift. Tauc's line is fitted where α is 30,000 to 200,000 per cm, and no gap is given where it ends well below the cells' lowest transitions. The index is at 633 nm, from ε∞ in a finite field, with that spectrum's dispersion.", "check_against_measurements": {"summary": "Against measurements on dense films and bulk glasses of oxides and oxynitrides, this method's mean error, and its root-mean-square error in a change, were: density 1% low and 5% (45 cases); Young's modulus 18% low and 21% (29 cases); index 1% high and 3% (34 cases); dielectric constant κ 3% low and 37% (76 cases); Tauc gap 13% low and 23% (31 cases, and 1 with no value). Over amorphous materials of all sorts, they were 1% high and 2% for 50 bond lengths, and 1% high and 13% for 53 coordination numbers. No formation energy or thermal conductivity was compared.", "properties": {"density": {"bar": "met", "least_change_taken_as_resolved": "12%"}, "Young's modulus": {"bar": "missed, with an error in a change of 21% (23% among films), against a bar of 11% and 64% for predicting no change", "least_change_taken_as_resolved": "26%"}, "refractive index": {"bar": "missed, with an error in a change of 4.1% among films, against a bar of 3.5% and 19% for predicting no change", "least_change_taken_as_resolved": "7%"}, "dielectric constant κ": {"bar": "missed, with an error in a change of 37% (45% among films), against a bar of 15% and 90% for predicting no change", "least_change_taken_as_resolved": "57%"}, "Tauc gap": {"bar": "missed, with an error in a change of 23%, against a bar of 9% and 39% for predicting no change", "least_change_taken_as_resolved": "26%"}, "mean bond length": {"bar": "missed, with an error in a change of 2.7% among films, against a bar of 2% and 22% for predicting no change", "least_change_taken_as_resolved": "4%"}, "mean coordination number": {"bar": "missed, with an error in a change of 13% (15% among films), against a bar of 10% and 69% for predicting no change", "least_change_taken_as_resolved": "17%"}}}, "atoms_in_the_cell": {"Nb": 7, "O": 71, "Ta": 15, "Ti": 8}, "density_g_per_cm3": 6.041, "youngs_modulus_gpa": 85.909, "mean_coordination": 5.633, "mean_bond_length_angstrom": 1.956, "formation_energy_ev_per_atom": -3.036, "bulk_modulus_gpa": 82.478, "shear_modulus_gpa": 32.384, "failures": [], "structure_from_the_learned_potential": {"cubic_cell_side_angstrom": 11.012, "positions_angstrom": {"Nb": [[2.087, 10.283, 5.298], [8.115, 7.162, 7.045], [6.411, 6.597, 3.287], [4.54, 9.744, 11.002], [7.645, 4.361, 0.067], [1.748, 5.407, 6.041], [0.88, 1.417, 0.504]], "O": [[8.122, 7.572, 8.974], [4.863, 2.52, 2.154], [5.59, 5.249, 4.743], [5.927, 6.6, 7.704], [2.901, 9.408, 3.967], [0.82, 6.664, 5.037], [10.919, 1.408, 9.934], [8.416, 6.141, 0.551], [8.687, 3.904, 9.818], [4.958, 0.257, 3.632], [7.171, 9.059, 7.277], [9.047, 10.709, 8.688], [10.461, 5.073, 3.006], [4.596, 7.442, 3.061], [4.527, 2.422, 9.091], [6.714, 2.908, 6.86], [6.457, 0.291, 8.835], [4.03, 1.725, 6.674], [3.51, 5.802, 9.058], [9.289, 6.808, 5.235], [0.875, 5.764, 7.586], [5.933, 5.292, 2.119], [6.409, 2.901, 10.989], [8.953, 3.287, 4.727], [6.784, 7.477, 5.458], [6.104, 0.222, 6.318], [7.869, 5.36, 3.908], [10.474, 7.979, 3.422], [1.603, 7.742, 9.215], [3.836, 4.032, 10.932], [9.372, 10.043, 2.524], [7.976, 5.294, 6.766], [6.195, 5.611, 10.23], [7.951, 7.456, 2.573], [3.432, 6.379, 5.719], [4.026, 7.413, 0.174], [1.689, 5.937, 0.382], [2.666, 1.652, 0.25], [3.26, 5.189, 2.666], [10.312, 6.258, 9.802], [6.664, 9.293, 3.545], [6.327, 2.965, 4.091], [0.218, 2.847, 1.54], [0.708, 10.792, 1.363], [5.083, 0.459, 0.028], [8.856, 9.439, 5.269], [5.84, 9.176, 1.392], [3.108, 9.997, 9.736], [3.031, 10.437, 6.888], [10.459, 8.276, 0.572], [1.337, 8.7, 6.421], [1.121, 1.743, 7.423], [9.876, 7.952, 7.193], [0.654, 10.279, 8.395], [1.519, 4.035, 9.511], [2.936, 4.035, 7.185], [7.669, 0.512, 4.439], [3.929, 8.126, 7.789], [3.513, 9.812, 1.587], [10.279, 1.501, 3.494], [9.895, 0.844, 6.376], [0.185, 10.043, 4.683], [4.959, 9.06, 5.331], [1.693, 7.98, 2.122], [1.967, 1.06, 4.81], [8.095, 9.283, 10.971], [1.092, 3.8, 5.373], [3.511, 3.274, 4.609], [8.451, 3.443, 1.734], [5.701, 8.688, 9.755], [7.198, 0.525, 1.822]], "Ta": [[4.603, 4.044, 3.431], [2.308, 2.422, 6.172], [5.639, 1.559, 7.599], [4.842, 7.4, 6.306], [5.087, 6.839, 9.501], [1.057, 5.944, 9.554], [10.692, 8.194, 5.46], [7.409, 4.051, 5.382], [2.875, 6.717, 1.552], [2.248, 9.229, 8.263], [9.58, 0.245, 4.677], [4.628, 2.375, 0.186], [4.685, 9.417, 3.063], [6.892, 9.778, 5.448], [9.876, 3.304, 2.86]], "Ti": [[10.646, 0.676, 8.224], [0.061, 9.103, 1.954], [3.253, 3.97, 9.112], [7.565, 9.85, 9.062], [6.302, 1.308, 3.169], [7.743, 9.767, 1.749], [9.358, 6.497, 3.425], [9.07, 7.438, 10.592]]}}, "structure_relaxed_by_dft": {"cubic_cell_side_angstrom": 11.031, "positions_angstrom": {"Nb": [[2.106, 10.304, 5.319], [8.129, 7.178, 7.062], [6.449, 6.68, 3.306], [4.572, 9.756, 11.006], [7.651, 4.4, 0.091], [1.724, 5.406, 6.04], [0.897, 1.405, 0.505]], "O": [[8.131, 7.609, 9.001], [4.87, 2.547, 2.165], [5.615, 5.297, 4.778], [5.935, 6.614, 7.705], [2.884, 9.419, 3.959], [0.77, 6.669, 5.079], [10.979, 1.377, 9.938], [8.415, 6.187, 0.552], [8.687, 3.962, 9.843], [4.996, 0.242, 3.619], [7.172, 9.064, 7.282], [9.079, 10.689, 8.698], [10.502, 5.116, 3.012], [4.592, 7.451, 3.071], [4.559, 2.425, 9.123], [6.716, 2.907, 6.847], [6.465, 0.266, 8.849], [4.029, 1.74, 6.711], [3.5, 5.805, 9.066], [9.283, 6.852, 5.269], [0.846, 5.743, 7.601], [5.964, 5.344, 2.158], [6.422, 2.936, 0.01], [8.976, 3.351, 4.741], [6.797, 7.499, 5.459], [6.08, 0.204, 6.325], [7.886, 5.423, 3.927], [10.5, 8.019, 3.463], [1.617, 7.744, 9.221], [3.828, 4.035, 10.945], [9.374, 10.059, 2.556], [7.991, 5.317, 6.797], [6.193, 5.628, 10.248], [8.01, 7.494, 2.571], [3.398, 6.37, 5.707], [4.029, 7.427, 0.155], [1.706, 5.946, 0.364], [2.686, 1.646, 0.265], [3.278, 5.195, 2.66], [10.325, 6.274, 9.829], [6.639, 9.223, 3.567], [6.368, 3.006, 4.069], [0.234, 2.829, 1.549], [0.706, 10.81, 1.385], [5.097, 0.459, 0.048], [8.859, 9.45, 5.288], [5.854, 9.178, 1.399], [3.136, 10.0, 9.743], [3.068, 10.449, 6.9], [10.457, 8.305, 0.615], [1.36, 8.7, 6.434], [1.112, 1.709, 7.378], [9.889, 7.985, 7.239], [0.681, 10.29, 8.373], [1.535, 4.031, 9.52], [2.908, 4.039, 7.186], [7.654, 0.473, 4.442], [3.927, 8.102, 7.788], [3.513, 9.791, 1.563], [10.254, 1.519, 3.513], [9.869, 0.842, 6.392], [0.185, 10.076, 4.732], [4.936, 9.05, 5.344], [1.691, 7.972, 2.137], [2.019, 1.052, 4.788], [8.107, 9.317, 10.994], [1.096, 3.79, 5.336], [3.551, 3.301, 4.628], [8.495, 3.49, 1.752], [5.709, 8.7, 9.752], [7.202, 0.502, 1.835]], "Ta": [[4.638, 4.077, 3.437], [2.313, 2.425, 6.152], [5.654, 1.55, 7.608], [4.842, 7.372, 6.284], [5.083, 6.852, 9.502], [1.059, 5.949, 9.552], [10.702, 8.232, 5.508], [7.415, 4.085, 5.387], [2.886, 6.725, 1.549], [2.28, 9.227, 8.261], [9.584, 0.236, 4.684], [4.641, 2.381, 0.191], [4.658, 9.428, 3.066], [6.891, 9.78, 5.455], [9.93, 3.333, 2.87]], "Ti": [[10.677, 0.664, 8.222], [0.069, 9.124, 1.992], [3.268, 3.968, 9.115], [7.586, 9.848, 9.075], [6.326, 1.32, 3.165], [7.758, 9.753, 1.751], [9.399, 6.524, 3.457], [9.101, 7.462, 10.606]]}}, "run_times": ["melt and quench on the learned potential PET-MAD-S 1.6 (with VASP's single points, to correct its pressure), 6 runs (101 to 104 atoms): 5,406 to 9,394 s each on 4 vCPUs (AMD EPYC, Intel Xeon).", "r²SCAN+rVV10 relaxation in VASP, 6 runs (101 to 104 atoms): 590 to 2,038 s each on 16 vCPUs (AMD EPYC).", "r²SCAN response to a field in VASP, 4 runs (101 to 104 atoms): 1,660 to 4,119 s each on 16 vCPUs (AMD EPYC, Intel Xeon).", "r²SCAN+rVV10 force constants in VASP, 4 runs (101 to 104 atoms): 730 to 1,019 s each on 16 vCPUs (AMD EPYC, Intel Xeon).", "r²SCAN+rVV10 elastic constants in VASP, 6 runs (101 to 104 atoms): 1,093 to 1,898 s each on 16 vCPUs (AMD EPYC, Intel Xeon).", "HSE06 levels in VASP, 4 runs (101 to 104 atoms): 360 to 467 s each on 16 vCPUs (AMD EPYC, Intel Xeon).", "r²SCAN optical spectrum in VASP, 4 runs (101 to 104 atoms): 734 to 1,361 s each on 16 vCPUs (AMD EPYC, Intel Xeon).", "r²SCAN response to a field in VASP (again, by damped steps, as the Born charges had missed their sum rule) (101 atoms): 5,111 s on 16 vCPUs (AMD EPYC)."]}